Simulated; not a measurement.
{"formula": "SrIr2Ga5", "space_group": "Immm", "property": "Mössbauer parameters", "of": {"nucleus": "193Ir"}, "method": {"name": "r²SCAN", "program": "dft", "known_error": "These runs use's own PAW data, which differ from the ground state's."}, "notes": ["Spin–orbit coupling is left out, which can move the gradients at and beside Ir. In our tests it moved some heavy elements' by next to nothing, and Bi's in Bi₂Se₃ by over half."], "values": {"sites": {"Ir": {"isomer_shift_mm_per_s": 0.59, "quadrupole_splitting_mm_per_s": -1.73, "Vzz_1e21_V_per_m2": -10.4, "asymmetry": 0.69, "Vzz_axis": "along c (towards a neighbouring Ga)"}}}, "structure": {"cell": {"a": 4.05, "b": 7.193, "c": 10.329}, "sites": [["Sr", "2a", 0, 0, 0], ["Ir", "4j", 0.5, 0, 0.27], ["Ga", "2d", 0.5, 0, 0.5], ["Ga", "8l", 0, 0.1979, 0.3462]], "relaxed_in": "r²SCAN", "starting_structure": "a calculated one from the Alexandria database"}, "ground_state": {"method": "r²SCAN", "program": "dft", "energy_above_hull_meV_per_atom": 31, "magnetic_order": "none"}, "notes_on_the_results": {"notes": ["The parameters are for atoms at rest. Velocities are for the γ ray of 73 keV. The splitting has the sign of eQVzz, for the ground level's tabulated quadrupole moment Q of +751 mb (Stone, IAEA, INDC(NDS)-0833, 2021).", "By Löwdin's projections in the DFT code, Ir's d orbitals hold 8.15 electrons, and dxy + dx²−y² − (dxz + dyz)/2 − dz² is +0.05, with z along the axis of Vzz. These counts move charge from anions to cations, so they compare only between sites with like neighbours, and to about 0.03 electron. A positive imbalance makes Vzz more positive, but uneven p orbitals, which aren't counted, often outweigh it.", "The isomer shift is against Ir metal, from the density at the nucleus by a straight line that is fitted to the measured shifts of 7 sites. So few sites make the known error itself unsure, and five of them are complex ions, which we calculated in salts of our own choice."]}, "run_times": {"this_property": ["r²SCAN single point with electric field gradients (8 atoms, 2,560 k-points): 3.2 min on 4 vCPUs (Intel Xeon).", "r²SCAN single point with electric field gradients on a coarser k-mesh as a check (8 atoms, 1,536 k-points): 52 s on 4 vCPUs (Intel Xeon).", "r²SCAN single point (8 atoms, 576 k-points): 36 s on 4 vCPUs (AMD EPYC).", "Together these used 19 vCPU-minutes."]}}